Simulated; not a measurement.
{"formula": "MgNi4Si6", "space_group": "I-42m", "property": "electric field gradients and quadrupole couplings", "method": {"name": "r²SCAN", "program": "our DFT code", "known_error": "In our tests on 74 crystals, 83 quadrupole couplings of various elements lay typically 10% from the measured ones, and within 25% four times in five, though small ones can be far off."}, "notes": ["The gradients are for atoms at rest. Vzz is the tensor's principal value of largest size. A coupling is the size of eQVzz/h, for the isotope's tabulated quadrupole moment Q (Stone, IAEA, INDC(NDS)-0833, 2021). A site's number counts its element's sites in the structure's order.", "The gradient at Ni is less sure than the known error says. In our repeats of gradients over 0.3 × 10²¹ V/m² that passed our other checks, our DFT code's and VASP's sizes differed by over a quarter at 17 of 48 sites of Ni and 12 of 44 of Ir, against 4% of all others."], "caution": "Some of these results are doubtful; see the notes after them.", "values": {"sites": {"Mg": {"Vzz_1e21_V_per_m2": 0.6, "asymmetry": 0.0, "Vzz_axis": "along c", "isotope": "25Mg", "quadrupole_coupling_size_MHz": 2.89, "highest_NQR_line_MHz": 0.868}, "Ni": {"Vzz_1e21_V_per_m2": -2.12, "asymmetry": 0.57, "isotope": "61Ni", "quadrupole_coupling_size_MHz": 8.32, "highest_NQR_line_MHz": 4.38}, "Si1": {"Vzz_1e21_V_per_m2": 5.29, "asymmetry": 0.35}, "Si2": {"Vzz_1e21_V_per_m2": -4.11, "asymmetry": 0.41}}}, "structure": {"cell": {"a": 5.999, "c": 8.314}, "sites": [["Mg", "2a", 0, 0, 0], ["Ni", "8i", 0.194, 0.194, 0.4243], ["Si", "4c", 0, 0.5, 0], ["Si", "8i", 0.1509, 0.1509, 0.7063]], "relaxed_in": "r²SCAN", "starting_structure": "a guess, made by putting other elements into a known structure and scaling its cell"}, "ground_state": {"method": "r²SCAN", "program": "our DFT code", "energy_above_hull_meV_per_atom": 154, "magnetic_order": "none"}, "notes_on_the_results": {"notes": ["At Ni, Si1 and Si2, a coarser mesh of k-points may change the gradient by up to a quarter, or by 0.04 × 10²¹ V/m² where it is small."]}, "run_times": {"this_property": ["Our DFT code, r²SCAN single point with electric field gradients (11 atoms, 11×11×11 k-mesh): 13 s on 16 vCPUs (AMD EPYC).", "Our DFT code, r²SCAN single point with electric field gradients (11 atoms, 600 k-points): 17 s on 4 vCPUs (AMD EPYC).", "Together these used 4.6 vCPU-minutes."]}}